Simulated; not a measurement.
{"formula": "AuSnSe4", "space_group": "C2/m", "property": "Mössbauer parameters", "of": {"nucleus": "119Sn"}, "method": {"name": "r²SCAN+rVV10", "program": "dft", "known_error": "In our tests its isomer shifts missed 27 measured ones by 0.12 mm/s on average, and its splittings were typically a quarter off, and too large for tin(II)."}, "notes": ["The parameters are for atoms at rest. Velocities are for the γ ray of 23.87 keV. The splitting has the sign of eQVzz, for the excited level's tabulated quadrupole moment Q of −132 mb (Stone, IAEA, INDC(NDS)-0833, 2021).", "The isomer shift is against CaSnO₃ or SnO₂, from the density at the nucleus by a straight line that is fitted to the measured shifts of 27 sites. How well it ranks similar crystals hasn't been tested.", "Spin–orbit coupling is left out, which can move the gradients at and beside Au and Sn. In our tests it moved some heavy elements' by next to nothing, and Bi's in Bi₂Se₃ by over half."], "structure": {"cell": {"a": 12.374, "b": 3.889, "c": 6.67, "beta": 121.13}, "sites": [["Au", "2a", 0, 0, 0], ["Sn", "2d", 0, 0.5, 0.5], ["Se", "4i", 0.1313, 0, 0.4369], ["Se", "4i", 0.3469, 0, 0.0217]], "relaxed_in": "r²SCAN+rVV10", "starting_structure": "a calculated one from the Alexandria database"}, "values": {"sites": {"Sn": {"isomer_shift_mm_per_s": 1.58, "quadrupole_splitting_mm_per_s": -0.34, "Vzz_1e21_V_per_m2": 4.14, "asymmetry": 0.05, "Vzz_axis": "at 70° to its shortest bond (to Se)"}}}, "ground_state": {"method": "r²SCAN+rVV10", "program": "dft", "energy_above_hull_meV_per_atom": 69, "magnetic_order": "none"}, "notes_on_the_results": {"notes": ["By Löwdin's projections, Sn's valence shell holds 1.31 s and 2.09 p electrons, of which the p orbital along the axis of Vzz holds 0.68 electrons, and the two across it 0.71 each on average. These counts move charge from anions to cations, so they compare only between sites with like neighbours, and to about 0.03 electron. In our tests an imbalance of under 0.2 electron followed the gradient poorly. In a few test crystals an s electron was worth about +3.6 mm/s of shift, and a p electron −0.4."]}, "run_times": {"this_property": ["r²SCAN+rVV10 single point with electric field gradients, 2 runs (6 atoms): 14 s (1,458 k-points) and 33 s (3,072 k-points) on 16 vCPUs (AMD EPYC).", "r²SCAN+rVV10 single point (6 atoms, 675 k-points): 13 s on 16 vCPUs (AMD EPYC).", "Together these used 16 vCPU-minutes."]}}